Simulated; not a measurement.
{"formula": "(NH4)2Cu2P6O18·8H2O", "space_group": "P-1", "property": "Bader charges", "method": {"name": "r²SCAN+U+rVV10 (U = 3 eV on Cu), with Bader's analysis of the density", "program": "our DFT code", "known_error": "In our tests on over 100 crystals, our DFT code's and VASP's mean charges of an element differed by 0.01 e in the median, and by about 0.3 e at most, in perchlorates, where our DFT code's match a calculation with all the electrons."}, "notes": ["Sites are numbered by element in the order of the structure's list, and are given only where an element's atoms differ by 0.05 e or more.", "A Bader charge is not an oxidation state: in a salt it's usually smaller, and in an alloy it also counts how the atoms share the space.", "Our own script averages the atoms' charges, and gives any maximum of the density on a bond between two like atoms of a non-metal or metalloid to those atoms.", "The remaining notes are on the crystal's structure and ground state.", "In our tests on ten oxides and oxychlorides of divalent Cu, the gap in r²SCAN with a U missed measured ones by 0.4 eV on average, and was from 1.0 too narrow to 0.4 too wide.", "r²SCAN+U+rVV10 can choose the wrong magnetic order, or give one to a crystal that really has none."], "caution": "The crystal's structure or ground state is in some doubt; see the notes after the results.", "values": {"mean_charges_e": {"N": -1.18, "H": 0.6, "Cu": 1.38, "P": 3.86, "O": -1.46}, "charges_of_unlike_sites_e": {"H1": 0.63, "H2": 0.66, "H3": 0.66, "H4": 0.51, "H5": 0.64, "H6": 0.66, "H7": 0.51, "H8": 0.5, "H9": 0.64, "H10": 0.52, "H11": 0.64, "H12": 0.65, "O1": -1.53, "O2": -1.27, "O3": -1.25, "O4": -1.6, "O5": -1.54, "O6": -1.23, "O7": -1.23, "O8": -1.54, "O9": -1.61, "O10": -1.53, "O11": -1.54, "O12": -1.52, "O13": -1.61}, "mean_basin_volumes_Å3": {"N": 15.6, "H": 1.9, "Cu": 9.0, "P": 2.9, "O": 16.5}}, "structure": {"cell": {"a": 7.325, "b": 9.31, "c": 9.611, "alpha": 62.29, "beta": 70.65, "gamma": 81.5}, "sites": [["N", "2i", 0.1905, 0.1615, 0.3119], ["H", "2i", -0.0374, 0.3557, 0.5433], ["H", "2i", 0.0973, 0.1592, 0.6803], ["H", "2i", 0.1413, 0.9693, 0.7301], ["H", "2i", 0.0465, 0.1428, 0.3332], ["H", "2i", 0.1787, 0.4146, 0.4902], ["H", "2i", 0.1672, 0.6153, 0.0938], ["H", "2i", 0.1962, 0.2327, 0.3659], ["H", "2i", 0.2596, 0.0538, 0.3579], ["H", "2i", 0.2883, 0.5783, 0.2138], ["H", "2i", 0.2567, 0.222, 0.1865], ["H", "2i", 0.3042, 0.9349, 0.0992], ["H", "2i", 0.3768, 0.9872, 0.9077], ["Cu", "1a", 0, 0, 0], ["Cu", "1e", 0.5, 0.5, 0], ["P", "2i", 0.2231, 0.3651, 0.8664], ["P", "2i", 0.3246, 0.7092, 0.6863], ["P", "2i", 0.4447, 0.7265, 0.3546], ["O", "2i", 0.0337, 0.2794, 0.9432], ["O", "2i", 0.0725, 0.0473, 0.7718], ["O", "2i", 0.0987, 0.3242, 0.5192], ["O", "2i", 0.1798, 0.5563, 0.7749], ["O", "2i", 0.2077, 0.8585, 0.6277], ["O", "2i", 0.2621, 0.5386, 0.144], ["O", "2i", 0.2681, 0.9372, 0.0087], ["O", "2i", 0.2941, 0.6174, 0.3791], ["O", "2i", 0.3415, 0.3312, 0.7115], ["O", "2i", 0.3519, 0.334, 0.9694], ["O", "2i", 0.4249, 0.9042, 0.2528], ["O", "2i", 0.4438, 0.6916, 0.7915], ["O", "2i", 0.4672, 0.6904, 0.5283]], "relaxed_in": "r²SCAN+U+rVV10 (U = 3 eV on Cu)", "starting_structure": "a measured one from the Crystallography Open Database"}, "ground_state": {"method": "r²SCAN+U+rVV10", "program": "our DFT code", "energy_above_hull_meV_per_atom": 19, "magnetic_order": "ferromagnetic", "kind_of_order_is_decided_in_this_method": false}, "notes_on_the_results": {"notes": ["The remaining notes are on the crystal's structure and ground state.", "The magnetic order is undecided, since the lowest states are too close to rank with confidence."]}, "run_times": {"this_property": ["Our DFT code, r²SCAN+U+rVV10 single point with Bader charges (60 atoms, 96 k-points, spin-polarised): 1.8 min on 16 vCPUs (AMD EPYC)."]}}